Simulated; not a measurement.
{"material": "amorphous Fe₇₁W₁₅B₁₄", "nominal_atomic_percent": {"B": 14.0, "Fe": 71.0, "W": 15.0}, "how_its_cells_were_made": "The learned potential PET-OMat-S 1.0 cooled 4 melts of about 100 atoms (starting temperature 3400 to 4000 K) at 94 to 110 K/ps, with its pressure corrected to DFT's, to 45% of their starting temperature, and then to 300 K in a few ps. VASP, in r²SCAN at one k-point, with collinear spin from a ferromagnetic start, then relaxed each glass's atoms and volume at 0 K. So fast a quench leaves more disorder than a real glass has, and the composition may really crystallise or unmix.", "cell": "Number 2 of 4. One cell's values scatter about the glass's.", "atoms_in_the_cell": {"B": 14, "Fe": 71, "W": 15}, "structure": {"method": "A learned potential's quench, relaxed in r²SCAN by VASP.", "cubic_cell_side_angstrom": 10.52, "positions_angstrom": {"B": [[8.84, 2.99, 4.33], [7.26, 10.36, 1.63], [2.06, 7.07, 5.56], [2.15, 1.65, 5.43], [3.55, 8.57, 0.16], [6.11, 9.86, 0.4], [7.92, 5.88, 7.32], [5.11, 9.24, 3.8], [2.86, 7.95, 1.73], [1.05, 9.57, 7.46], [5.58, 8.79, 7.59], [4.56, 6.42, 4.48], [8.67, 0.5, 7.26], [3.67, 4.25, 2.41]], "Fe": [[8.85, 1.29, 0.93], [7.2, 9.64, 6.39], [9.95, 1.15, 3.38], [9.0, 7.4, 3.03], [3.3, 7.2, 9.08], [9.12, 9.77, 2.15], [1.74, 3.76, 9.9], [9.58, 9.14, 6.84], [2.78, 5.6, 0.58], [0.83, 5.13, 6.29], [6.73, 1.53, 7.04], [5.19, 6.77, 7.84], [2.44, 0.61, 7.2], [0.25, 0.69, 5.99], [1.57, 7.98, 0.2], [10.34, 2.49, 10.09], [8.87, 4.82, 5.66], [1.06, 2.71, 7.62], [7.19, 9.38, 3.63], [6.33, 10.38, 8.81], [4.95, 0.4, 2.44], [1.39, 7.51, 7.38], [1.09, 6.57, 2.18], [10.39, 8.52, 8.96], [5.78, 2.71, 9.06], [10.33, 5.04, 0.51], [4.28, 4.61, 9.55], [5.43, 2.59, 3.07], [2.01, 1.31, 9.78], [1.42, 9.15, 5.5], [0.79, 6.22, 9.3], [3.65, 6.07, 6.22], [2.7, 3.63, 5.98], [2.56, 5.0, 8.05], [9.31, 2.54, 6.53], [0.24, 7.17, 4.73], [3.63, 10.46, 4.87], [0.55, 3.01, 4.6], [1.05, 1.7, 1.63], [1.42, 3.98, 2.0], [7.48, 4.58, 3.51], [4.31, 0.14, 10.15], [6.3, 5.62, 5.83], [4.09, 6.27, 2.36], [9.76, 6.72, 7.25], [3.46, 8.62, 6.92], [4.99, 4.06, 7.1], [4.44, 2.11, 5.71], [8.03, 3.59, 10.38], [3.51, 2.5, 8.33], [6.85, 3.02, 5.18], [7.45, 3.77, 7.45], [8.79, 6.56, 9.58], [7.45, 7.91, 8.05], [4.9, 8.7, 1.77], [5.95, 0.54, 4.76], [2.74, 10.24, 1.5], [7.33, 8.25, 1.22], [8.38, 0.85, 5.15], [4.77, 0.1, 7.11], [4.79, 4.38, 4.39], [1.55, 0.33, 3.79], [7.53, 1.55, 3.02], [5.47, 8.17, 5.55], [0.84, 8.85, 2.66], [9.77, 7.78, 0.79], [9.61, 9.38, 4.5], [10.1, 5.15, 3.63], [10.49, 0.52, 8.42], [2.33, 9.55, 9.13], [8.31, 1.76, 8.9]], "W": [[6.29, 6.91, 3.25], [6.68, 5.29, 9.16], [7.99, 5.76, 1.34], [9.71, 4.42, 8.41], [3.71, 2.56, 0.78], [2.97, 2.39, 3.46], [3.16, 8.11, 3.89], [6.39, 1.63, 0.6], [5.72, 4.4, 1.28], [9.4, 3.31, 2.12], [5.44, 6.93, 0.18], [8.08, 7.35, 5.37], [2.36, 5.29, 4.07], [0.32, 10.23, 0.35], [8.35, 9.72, 9.97]]}}, "density": {"method": "The volume that VASP's r²SCAN gave after the learned potential's quench.", "known_error": "Against 31 measured amorphous metals it was 3% high on average, and its root-mean-square error in a change was 9%.", "g_per_cm3": 9.8}}